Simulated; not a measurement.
{"formula": "RbCuZrSe3", "space_group": "Cmcm", "property": "relaxed structure and ground state", "method": {"name": "r²SCAN", "program": "VASP 6.6.1", "in_general": "The crystal is relaxed with density functional theory in VASP, a plane-wave PAW code, using r²SCAN, a meta-GGA functional, with spin. DFT starts from a learned potential's guess (PET-MAD or PET-OMat) where that lies near the starting structure, and from the starting structure too where the guess goes far. A few collinear magnetic orders are tried wherever a moment survives, and the relaxation keeps the starting symmetry unless such an order lowers it. All this is at 0 K, for perfectly ordered crystals, without zero-point energy, spin–orbit coupling, a Hubbard U or long-range dispersion forces. VASP gives the energies, forces and stresses, and our own optimiser moves the atoms and the cell, with the stress corrected for the finite cutoff."}, "values": {"volume_Å3_per_atom": 25.56, "density_g_per_cm3": 5.17, "formation_energy_eV_per_atom": -1.331, "cohesive_energy_eV_per_atom": 4.32, "band_gap_eV": 0.51, "least_direct_gap_eV": 0.51, "magnetic_order": "none"}, "structure": {"cell": {"a": 3.914, "b": 15.32, "c": 10.23}, "sites": [["Rb", "4c", 0, 0.254, 0.25], ["Cu", "4c", 0, 0.533, 0.25], ["Zr", "4a", 0, 0, 0], ["Se", "4c", 0, 0.9378, 0.25], ["Se", "8f", 0, 0.3817, 0.5529]], "relaxed_in": "r²SCAN", "starting_structure": "a calculated one from the Alexandria database", "before_relaxation": {"space_group": "Cmcm", "cell": {"a": 3.933, "b": 15.591, "c": 10.269}, "sites": [["Rb", "4c", 0, 0.2526, 0.25], ["Cu", "4c", 0, 0.5312, 0.25], ["Zr", "4a", 0, 0, 0], ["Se", "4c", 0, 0.9361, 0.25], ["Se", "8f", 0, 0.3829, 0.5531]]}}, "notes_on_the_results": {"notes": ["Relaxed RbCuZrSe₃: space group Cmcm, 12 atoms in the primitive cell, 25.56 Å³ per atom, 5.17 g/cm³", "Neighbours: Rb has 8 Se (2 at 3.43, 4 at 3.50 and 2 at 3.66 Å). Cu has 4 Se (2 at 2.40 and 2 at 2.44 Å) and 4 Zr at 3.26 Å [CuSe₄ tetrahedron, angles 107 to 114°]. Zr has 6 Se (4 at 2.72 and 2 at 2.73 Å) and 4 Cu at 3.26 Å [ZrSe₆ octahedron]. Se1 has 2 Cu at 2.44 Å (107° apart), 2 Zr at 2.73 Å and 2 Rb at 3.43 Å. Se2 has 1 Cu at 2.40 Å, 2 Zr at 2.72 Å and 3 Rb (2 at 3.50 and 1 at 3.66 Å). The shortest Rb–Cu distance is 3.91 Å, Rb–Rb 3.91 Å, Cu–Cu 3.91 Å and Zr–Zr 3.91 Å.", "Formation energy: −1.331 eV per atom, from bcc Rb (space group Im-3m), fcc Cu (space group Fm-3m), ω-Zr (space group P6/mmm, lower in r²SCAN than its usual form) and trigonal Se (space group P3_121).", "Magnetism: no moments survive from a start with parallel spins.", "Band gap (r²SCAN): 0.51 eV, direct, at Γ."]}, "run_times": {"this_calculation": ["The learned potential PET-MAD, first guess at the structure, which DFT may not use (12 atoms): 10 s on 4 vCPUs (Intel Xeon).", "VASP, r²SCAN single point, 3 runs (12 atoms): from 5.0 min (20 k-points, spin-polarised, light settings) to 7.2 min (80 k-points) on 4 vCPUs (Intel Xeon), summing to 18 min.", "The learned potential PET-OMat, finite-difference Hessian to precondition DFT's relaxation (12 atoms): 8 s on 4 vCPUs (Intel Xeon).", "VASP, r²SCAN relaxation (12 atoms, 48 k-points, 3 steps): 4.8 min on 16 vCPUs (AMD EPYC).", "VASP, r²SCAN single point with band energies (12 atoms, 80 k-points, bands at 107 k-points): 6.7 min on 16 vCPUs (AMD EPYC).", "Together these used 4.3 vCPU-hours."]}}